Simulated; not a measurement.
{"formula": "CaLa6Zn5", "space_group": "Cmmm", "property": "electric field gradients and quadrupole couplings", "method": {"name": "r²SCAN", "program": "dft", "known_error": "In our tests on 74 crystals, 83 quadrupole couplings of various elements lay typically 10% from the measured ones, and within 25% four times in five, though small ones can be far off."}, "notes": ["The gradients are for atoms at rest. Vzz is the tensor's principal value of largest size. A coupling is the size of eQVzz/h, for the isotope's tabulated quadrupole moment Q (Stone, IAEA, INDC(NDS)-0833, 2021). A site's number counts its element's sites in the structure's order."], "caution": "Some of these results are doubtful; see the notes after them.", "values": {"sites": {"Ca": {"Vzz_1e21_V_per_m2": 0.85, "asymmetry": 0.39, "isotope": "43Ca", "quadrupole_coupling_size_MHz": 0.837, "highest_NQR_line_MHz": 0.177}, "La1": {"Vzz_1e21_V_per_m2": -9.51, "asymmetry": 0.48, "Vzz_axis": "along b", "isotope": "139La", "quadrupole_coupling_size_MHz": 47.4, "highest_NQR_line_MHz": 9.91}, "La2": {"Vzz_1e21_V_per_m2": 3.74, "asymmetry": 0.23, "Vzz_axis": "along its bonds to Ca and Zn", "isotope": "139La", "quadrupole_coupling_size_MHz": 18.6, "highest_NQR_line_MHz": 3.97}, "Zn1": {"Vzz_1e21_V_per_m2": -2.64, "asymmetry": 0.04, "isotope": "67Zn", "quadrupole_coupling_size_MHz": 7.8, "highest_NQR_line_MHz": 2.34}, "Zn2": {"Vzz_1e21_V_per_m2": 2.92, "asymmetry": 0.06, "isotope": "67Zn", "quadrupole_coupling_size_MHz": 8.6, "highest_NQR_line_MHz": 2.58}, "Zn3": {"Vzz_1e21_V_per_m2": 0.23, "asymmetry": 0.41, "isotope": "67Zn", "quadrupole_coupling_size_MHz": 0.681, "highest_NQR_line_MHz": 0.198}}}, "structure": {"cell": {"a": 5.375, "b": 16.381, "c": 7.569}, "sites": [["Ca", "2a", 0, 0, 0], ["La", "4l", 0, 0.5, 0.2813], ["La", "8n", 0, 0.1769, 0.2586], ["Zn", "2d", 0, 0, 0.5], ["Zn", "4i", 0, 0.3519, 0], ["Zn", "4j", 0, 0.3348, 0.5]], "relaxed_in": "r²SCAN", "starting_structure": "a calculated one from the Alexandria database"}, "ground_state": {"method": "r²SCAN", "program": "dft", "energy_above_hull_meV_per_atom": 45, "magnetic_order": "none"}, "notes_on_the_results": {"notes": ["At Ca, Zn1, Zn2 and Zn3, a coarser mesh of k-points may change the gradient by up to a quarter, or by 0.04 × 10²¹ V/m² where it is small."]}, "run_times": {"this_property": ["r²SCAN single point with electric field gradients, 2 runs (12 atoms): 10 s (270 k-points) and 22 s (560 k-points) on 16 vCPUs (AMD EPYC)."]}}